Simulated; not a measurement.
{"material": "P6₃/mmc Ti₂AlN(0001) on P2₁2₁2 Pd₇Se₄(110)", "family": "joints between two conductors", "design": {"substrate": "Pd7Se4", "film": "Ti2AlN", "fit": 1}, "method": "One abrupt interface between two stoichiometric slabs in vacuum, at 0 K, with the film strained to the substrate. Indices are on the axes of each space group's standard setting. Each crystal was relaxed beforehand in r²SCAN+rVV10 in VASP. The learned potential PET-MAD ranked its faces and endings, and with D3 chose the arrangement, and but for magnetic metals and some other magnets set the film's thinning and inner displacements and each slab's far face, which DFT holds as they are. r²SCAN+rVV10 in our DFT code (PAW, 480 eV, dipole correction) relaxed up to 6 Å on each side of the interface, and the same atoms of each slab alone, for up to three pairs of endings. The values are those of the pair with the highest work of separation less the cost of its two cuts, which is the potential's less what the bare slabs gain in DFT.", "check_against_measurements": {"summary": "The works were compared with published values for 30 pairs. The 6 pairs of solid elements, whose values rest on estimated surface energies, were 0.27 J/m² off (root mean square), but the 24 of a metal on a carbide, nitride or boride, mostly measured as liquid drops and then raised by 28% (the median by which the solid metals' calculated surface energies exceed their liquids' measured surface tensions), were 1.3 J/m² too high on average, and their differences hardly beat predicting none (1.15 against 1.26 J/m²). The work functions of 41 faces, nearly all of elements, were 0.31 eV off, and 0.11 eV too low on average. Works between other compounds, and the distance, are unchecked. About a fifth of the library was added after this comparison: most of its magnets, ordered alloys and semimetals, every crystal of over 24 atoms, and those with Pr, Nd or a noble gas.", "properties": {"work of separation": {"bar": "missed, with an error in a change of 1.18 J/m², against a bar of 0.45 and 1.44 for predicting no change", "least_change_taken_as_resolved": "1.45 J/m²"}, "contact potential": {"bar": "missed, with an error in a change of 0.41 eV, against a bar of 0.30 and 0.82 for predicting no change", "least_change_taken_as_resolved": "0.45 eV"}}}, "warnings": ["Nothing tests how far the two crystals would react in time, or whether this interface could be grown. Other faces, endings or oxygen contents can give very different values."], "caution": "Some of these results are doubtful; see the notes after them.", "substrate": {"formula": "Pd7Se4", "space_group": "P2_12_12", "lattice_lengths_A": [6.988, 10.298, 5.315], "face": "(110)", "cells_in_the_ending": 1, "outer_planes_before_relaxing": "Pd, Pd at 0.4 Å, PdSe at 0.9 Å, Pd₂Se₂ at 1.5 Å (the cut goes through a plane of Pd₂, and leaves it partly filled, with Pd)", "on_the_relaxed_bare_face": "each element's outermost atom lies at a depth of 0.0 Å for Se and 0.7 Å for Pd", "bare_work_function_eV": 5.32}, "film": {"formula": "Ti2AlN", "space_group": "P6_3/mmc", "lattice_lengths_A": [2.975, 2.975, 13.605], "face": "(0001)", "cells_in_the_ending": 1, "outer_planes_before_relaxing": "Ti, N at 1.2 Å, Ti at 2.3 Å", "on_the_relaxed_bare_face": "each element's outermost atom lies at a depth of 0.0 Å for Ti, 1.1 Å for N and 4.4 Å for Al", "note": "The lattice lengths are the unstrained crystal's, and the bare levels the strained film's.", "bare_work_function_eV": 4.92}, "fit": "8 cells of Ti₂AlN(0001) on 1 of Pd₇Se₄(110), with [1-100] along [001], in 66.1 Å² and 108 atoms; the film is strained by +4.6% and +3.1% in the plane and −2.0% along its normal", "values": {"work_of_separation_J_per_m2": 4.21, "shortest_distance_across_A": 2.44, "contact_potential_eV": -0.4}, "standard_errors": {"work_of_separation_J_per_m2": 0.02, "contact_potential_eV": 0.08, "shortest_distance_across_A": 0.05}, "definitions": {"work_of_separation_J_per_m2": "The energy to part the interface into two relaxed slabs, with the film still strained.", "shortest_distance_across_A": "The shortest distance between an atom of the substrate and one of the film.", "contact_potential_eV": "The film's work function less the substrate's, on the bare faces that join.", "standard_errors": "Rough allowances for tied endings, a field in a slab, charge in r²SCAN's bands or a semimetal's gap on the k-mesh. They aren't statistical, and leave out the method's own error."}, "search": ["the learned potential PET-MAD, with D3's dispersion, relaxed 96 placings of 6 pairs of endings, and has a work of separation of 4.71 J/m² for this one", "Pd₇Se₄ ends, before relaxing and in one cell of its face, in Pd, Pd at 0.4 Å, PdSe at 0.9 Å, Pd₂Se₂ at 1.5 Å (the cut goes through a plane of Pd₂, and leaves it partly filled, with Pd)", "Ti₂AlN ends, before relaxing and in one cell of its face, in Ti, N at 1.2 Å, Ti at 2.3 Å"], "other_endings": ["in the same DFT with Pd₇Se₄ ending in Pd, Pd at 0.5 Å, Pd₂Se₃ at 1.3 Å, Se at 1.6 Å (the cut goes through a plane of Pd₂, and leaves it partly filled, with Pd), which ranks 0.06 J/m² behind: contact potential −0.23 eV and work of separation 4.18 J/m², with a bare work function of 5.15 eV for Pd₇Se₄ and Ti–Pd nearest across (its joined cell's furthest atom, of Pd, moved 1.85 Å; less sure, for a rearranged joined cell and a rearranged bare slab)", "in the same DFT with Pd₇Se₄ ending in Pd₂, Pd at 0.6 Å, Pd₂Se₃ at 1.3 Å, Se at 1.7 Å, which ranks 0.21 J/m² behind: contact potential −0.15 eV and work of separation 4.06 J/m², with a bare work function of 5.07 eV for Pd₇Se₄ and Ti–Se nearest across (its joined cell's furthest atom, of Pd, moved 1.19 Å; less sure, for a rearranged bare slab)", "another pair of endings ties with the first, in this ranking or in the potential's alone, so its values could have come first"], "bonding": "shortest distance across 2.44 Å (Ti–Se, the film's atom first); contacts within 1.17 times their covalent radii and 0.7 Å of both atoms' shortest: Ti–Se 13.6 per nm² at 2.44–3.06 Å, Ti–Pd 21.2 per nm² at 2.49–3.08 Å", "structure": {"cell_A": [[5.315, 0.0, 0.0], [0.0, 12.445, 0.0], [0.0, 0.0, 38.4]], "symbols": "Pd Pd Se Pd Pd Se Se Se Pd Pd Pd Pd Pd Se Pd Se Se Pd Se Pd Pd Pd Pd Pd Se Pd Pd Se Se Se Pd Pd Pd Pd Pd Se Pd Se Se Pd Se Pd Pd Pd Al Ti N Ti Al Ti N Ti Al Ti N Ti Al Ti N Ti Al Ti N Ti Al Ti N Ti Al Ti N Ti Al Ti N Ti Al Ti N Ti Al Ti N Ti Al Ti N Ti Al Ti N Ti Al Ti N Ti Al Ti N Ti Al Ti N Ti Al Ti N Ti", "substrate_atoms": 44, "positions_from_the_learned_potential_A": [[1.18, 9.79, 7.63], [2.68, 11.95, 8.1], [4.43, 5.32, 8.2], [4.36, 7.76, 8.61], [1.06, 1.61, 8.7], [1.89, 7.73, 8.62], [3.66, 1.73, 8.47], [4.39, 10.35, 8.63], [2.76, 3.93, 9.35], [0.82, 5.82, 9.85], [0.76, 11.49, 9.98], [2.7, 9.45, 10.3], [4.48, 1.21, 10.79], [1.01, 2.88, 10.83], [4.47, 4.26, 11.46], [2.65, 12.11, 11.41], [2.68, 5.88, 11.44], [4.48, 7.51, 11.45], [0.98, 8.98, 12.01], [4.49, 10.65, 12.06], [2.66, 2.35, 12.54], [0.86, 0.3, 12.91], [0.79, 5.85, 12.98], [2.61, 7.91, 13.44], [4.38, 1.43, 14.09], [4.4, 3.92, 14.37], [0.87, 10.22, 14.29], [1.69, 3.85, 14.35], [3.5, 10.29, 14.33], [4.36, 6.54, 14.49], [2.64, 0.09, 15.14], [0.71, 2.01, 15.85], [0.73, 7.71, 15.68], [2.68, 5.59, 15.9], [3.38, 8.56, 16.03], [0.64, 11.71, 16.3], [4.33, 0.6, 17.56], [1.8, 8.33, 17.9], [2.3, 2.05, 17.78], [4.44, 3.68, 17.62], [1.4, 5.05, 17.88], [4.4, 6.67, 17.77], [2.58, 10.99, 17.64], [5.01, 9.78, 17.76], [1.76, 5.14, 30.77], [2.65, 6.69, 28.58], [3.54, 5.14, 27.44], [1.77, 5.14, 26.33], [2.65, 6.7, 24.15], [1.74, 5.13, 21.98], [3.49, 5.14, 20.89], [2.62, 6.7, 19.74], [1.76, 8.25, 30.77], [2.65, 9.8, 28.58], [3.54, 8.25, 27.44], [1.77, 8.25, 26.33], [2.65, 9.81, 24.15], [1.76, 8.25, 21.99], [3.53, 8.24, 20.89], [2.66, 9.78, 19.82], [4.42, 6.69, 30.77], [5.31, 8.25, 28.58], [0.88, 6.7, 27.44], [4.42, 6.7, 26.33], [5.3, 8.25, 24.15], [4.4, 6.69, 22.0], [0.86, 6.69, 20.89], [5.3, 8.22, 19.82], [1.76, 11.36, 30.77], [2.65, 0.47, 28.58], [3.54, 11.36, 27.44], [1.77, 11.36, 26.33], [2.65, 0.47, 24.15], [1.77, 11.38, 21.95], [3.57, 11.37, 20.87], [2.68, 0.46, 19.74], [4.42, 9.8, 30.77], [5.31, 11.36, 28.58], [0.88, 9.81, 27.44], [4.42, 9.81, 26.33], [5.3, 11.36, 24.15], [4.44, 9.82, 21.98], [0.89, 9.82, 20.87], [5.29, 11.39, 19.72], [1.76, 2.02, 30.77], [2.65, 3.58, 28.58], [3.54, 2.03, 27.44], [1.77, 2.03, 26.33], [2.65, 3.59, 24.15], [1.77, 2.03, 21.93], [3.55, 2.04, 20.81], [2.63, 3.63, 19.74], [4.42, 0.47, 30.77], [5.31, 2.03, 28.58], [0.88, 0.47, 27.44], [4.42, 0.47, 26.33], [5.3, 2.03, 24.15], [4.45, 0.49, 21.94], [0.89, 0.49, 20.8], [5.31, 2.03, 19.65], [4.42, 3.58, 30.77], [5.31, 5.14, 28.58], [0.88, 3.58, 27.44], [4.42, 3.58, 26.33], [5.3, 5.14, 24.15], [4.41, 3.56, 21.95], [0.87, 3.58, 20.83], [5.25, 5.16, 19.83]], "relaxed_positions_A": [[1.18, 9.79, 7.63], [2.68, 11.95, 8.1], [4.43, 5.32, 8.2], [4.36, 7.76, 8.61], [1.06, 1.61, 8.7], [1.89, 7.73, 8.62], [3.66, 1.73, 8.47], [4.39, 10.35, 8.63], [2.76, 3.93, 9.35], [0.82, 5.82, 9.85], [0.76, 11.49, 9.98], [2.7, 9.45, 10.3], [4.48, 1.21, 10.79], [1.01, 2.88, 10.83], [4.47, 4.26, 11.46], [2.65, 12.11, 11.41], [2.68, 5.88, 11.44], [4.48, 7.51, 11.45], [0.98, 8.98, 12.01], [4.49, 10.65, 12.06], [2.66, 2.35, 12.54], [0.86, 0.3, 12.91], [0.79, 5.85, 12.98], [2.61, 7.9, 13.43], [4.39, 1.44, 14.07], [4.39, 3.92, 14.36], [0.82, 10.19, 14.29], [1.69, 3.88, 14.34], [3.45, 10.26, 14.36], [4.35, 6.54, 14.53], [2.64, 0.12, 15.11], [0.75, 2.03, 15.81], [0.8, 7.69, 15.67], [2.68, 5.55, 15.95], [3.43, 8.47, 16.06], [0.69, 11.7, 16.29], [4.38, 0.62, 17.54], [1.77, 8.36, 17.91], [2.36, 2.04, 17.77], [4.47, 3.61, 17.62], [1.35, 5.0, 17.9], [4.41, 6.58, 17.77], [2.62, 11.02, 17.65], [5.01, 9.83, 17.81], [1.75, 5.13, 30.82], [2.64, 6.69, 28.63], [3.53, 5.14, 27.49], [1.76, 5.14, 26.38], [2.64, 6.69, 24.2], [1.75, 5.13, 22.02], [3.49, 5.14, 20.92], [2.64, 6.7, 19.75], [1.75, 8.24, 30.82], [2.64, 9.8, 28.63], [3.53, 8.25, 27.49], [1.76, 8.25, 26.38], [2.64, 9.8, 24.2], [1.76, 8.25, 22.03], [3.52, 8.24, 20.9], [2.67, 9.79, 19.82], [4.41, 6.69, 30.82], [5.3, 8.25, 28.63], [0.87, 6.69, 27.49], [4.42, 6.69, 26.38], [5.3, 8.25, 24.2], [4.39, 6.69, 22.03], [0.87, 6.68, 20.9], [5.28, 8.21, 19.83], [1.75, 11.36, 30.82], [2.64, 0.47, 28.63], [3.53, 11.36, 27.49], [1.76, 11.36, 26.38], [2.64, 0.47, 24.2], [1.79, 11.38, 21.98], [3.57, 11.36, 20.89], [2.69, 0.45, 19.74], [4.41, 9.8, 30.82], [5.3, 11.36, 28.63], [0.87, 9.8, 27.49], [4.42, 9.8, 26.38], [5.3, 11.36, 24.2], [4.44, 9.81, 22.01], [0.89, 9.81, 20.89], [5.28, 11.37, 19.75], [1.75, 2.02, 30.82], [2.64, 3.58, 28.63], [3.53, 2.03, 27.49], [1.76, 2.02, 26.38], [2.64, 3.58, 24.2], [1.78, 2.02, 21.97], [3.55, 2.03, 20.83], [2.64, 3.64, 19.75], [4.41, 0.47, 30.82], [5.3, 2.02, 28.63], [0.87, 0.47, 27.49], [4.42, 0.47, 26.38], [5.3, 2.03, 24.2], [4.45, 0.49, 21.97], [0.91, 0.49, 20.8], [5.29, 2.03, 19.69], [4.41, 3.58, 30.82], [5.3, 5.13, 28.63], [0.87, 3.58, 27.49], [4.42, 3.58, 26.38], [5.3, 5.14, 24.2], [4.41, 3.55, 21.99], [0.88, 3.58, 20.85], [5.23, 5.17, 19.86]], "largest_force_eV_per_A": 0.054}, "notes_on_the_results": {"warnings": ["The joined cell has rearranged, moving an atom of Pd in Pd₇Se₄ by 1.8 Å, and another search could end elsewhere.", "Alone, the slab of Pd₇Se₄ has rearranged, moving an atom of Pd by 1.6 Å, much as in the joined cell. Its bare levels are that slab's, and the work is measured against it."]}, "run_times": ["structure search with the learned potential PET-MAD and D3 (108 atoms): 237 s on 16 vCPUs (Intel Xeon).", "r²SCAN+rVV10 relaxation of a slab in our DFT code, 7 runs (44 to 108 atoms): 60 to 490 s each on 16 vCPUs (AMD EPYC, Intel Xeon).", "r²SCAN+rVV10 single point of a slab in our DFT code, 7 runs (44 to 108 atoms): 29 to 414 s each on 16 vCPUs (AMD EPYC, Intel Xeon)."]}